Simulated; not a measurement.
{"formula": "MnSn(BO3)2", "space_group": "R-3", "property": "magnetic ground state among collinear orders", "method": {"name": "r²SCAN+U (U = 1.7 eV on Mn)", "program": "dft", "known_error": "On oxides and halides with a U in our tests, it told rightly whether a magnet has a net moment or is an antiferromagnet in 158 of 184, missed measured ordered moments by 0.3 μB on average, and gave an order to 10 of 11 that really have none. Its competing phases and elements may have used one too. Put on one zero, their energies agreed within 0.13 meV per atom in nine of ten, but about one magnetic run in fifty ended in another state."}, "notes": ["The moments are spins alone, and a site's is that within a sphere whose radius is about 0.4 of its atom's shortest bond.", "The values with spin–orbit coupling rest on a further run, with no atom moved and the spins started along c. All the others leave it out.", "In our tests on oxides of divalent Mn or Ni, the gap in r²SCAN with a U was mostly too narrow, by up to 1.8 eV.", "The nearest spins form triangles, whose three spins can't all be opposed. So a non-collinear order, which this search leaves out, may be lower."], "caution": "Some of these results are doubtful; see the notes after them.", "structure": {"cell": {"a": 4.784, "c": 15.337}, "sites": [["Mn", "3a", 0, 0, 0], ["Sn", "3b", 0, 0, 0.5], ["B", "6c", 0, 0, 0.2449], ["O", "18f", 0.0132, 0.2941, 0.2459]], "relaxed_in": "r²SCAN+U (U = 1.7 eV on Mn)", "starting_structure": "a measured one from the Crystallography Open Database"}, "values": {"magnetic_order": "antiferromagnetic", "kind_of_order_is_decided_in_this_method": true, "net_moment_μB_per_formula_unit": 0.0, "site_moments_μB": {"Mn": [4.33, -4.33]}, "with_spin_orbit": {"sizes_of_spin_moments_μB": {"Mn": 4.33}}, "without_it_on_the_same_k_points": {"sizes_of_spin_moments_μB": {"Mn": 4.33}}, "list_of_orders": [{"order": "the ground state's order (spins opposed in 2/3 of the Mn–Mn pairs at 4.78 Å and 2/3 at 5.81 Å)", "energy_meV_per_magnetic_atom": -1.1}, {"order": "spins opposed in 2/3 of the Mn–Mn pairs at 4.78 Å and 1/3 at 5.81 Å", "energy_meV_per_magnetic_atom": -0.9}, {"order": "spins opposed in none of the Mn–Mn pairs at 4.78 Å and all at 5.81 Å", "energy_meV_per_magnetic_atom": -0.6}, {"order": "parallel spins", "energy_meV_per_magnetic_atom": 0}]}, "measured": ["Measured: saturation moment per atom 0.502 μB (powder, in a saturating field, 1.8 K, saturation magnetization in fields up to 14 T)."], "ground_state": {"method": "r²SCAN+U", "program": "dft", "energy_above_hull_meV_per_atom": 0}, "notes_on_the_results": {"notes": ["By their coarse meshes of k-points, the list's energies can be several meV off.", "Spins are opposed in 2/3 of the Mn–Mn pairs at 4.78 Å and in 2/3 at 5.81 Å. The spins form alternating (012) layers, 3.6 Å apart.", "This is the lowest state found from four collinear starts. The list's distances and energies, per Mn, are from rougher runs with fewer k-points, on the structure relaxed from parallel spins. With the full k-points, and relaxed only where that promised a gain, this state lies 1.1 meV per Mn below parallel spins. Relaxing this order promised next to no gain, so its structure is the one to which the parallel start relaxed."]}}